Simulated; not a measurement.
{"formula": "LaZn2Ga2", "space_group": "P4/nmm", "property": "orbital make-up of the electronic states", "method": {"name": "r²SCAN, with Löwdin's projections of the states", "program": "our DFT code", "known_error": "In our tests on 61 crystals, our DFT code and VASP agreed within 0.05 eV on a centre and 1 point on a share nine times in ten, but another choice of orbitals often changes a share by 10 to 60% of itself, and typically moves a centre by 0.1 eV, or by 0.3 for an early metal's d and 0.7 for a metal's p."}, "notes": ["Our DFT code projects the states on free atoms' orbitals, made orthogonal by Löwdin's method, and our own script averages over energy, so counts and shares are approximate.", "A shell's centre is the mean energy of the middle 80% of its filled states, over all its element's atoms, and its marks are the means around their 10% and 90% points. Its count includes its share of the bonds, so a formally empty shell has one too.", "In our tests against measurement (in arXiv:1505.05245 and arXiv:2007.11150), r²SCAN put the d states of Zn and Cd 1.6 to 3.2 eV too high.", "Energies are from the Fermi level, and states are counted down to −12 eV, or −17 for La 5d, Zn 3d, Ga 4s and Ga 4p. A shell may have gaps between its marks, so its centre is a mean and needn't be a level. Weight in a distant band can pull a mark far out, and the centre too.", "Densities of states are of both spins, and are converged to about 5%, except beside narrow peaks and in dips. Those at the Fermi level are averaged over about 0.1 eV, so beside a steep edge they take in its tail.", "The rest of the states lies in shells that aren't named, such as most elements' outer s, or in no orbital, as between the atoms. Most metals' empty p shells aren't projected on, so their neighbours' counts and shares take in part of that weight.", "The d shell of La is wide enough to take in part of the neighbours' states, so its weight in the filled states and at the Fermi level can be too high.", "The f shell of La is empty in the free atom, so its count is mixed in from other states, and its weight in the filled states and at the Fermi level depends much on the projection."], "caution": "The crystal's structure or ground state is in some doubt; see the notes after the results.", "structure": {"origin_choice": 2, "cell": {"a": 4.298, "c": 10.545}, "sites": [["La", "2c", 0.25, 0.25, 0.2482], ["Zn", "2a", 0.75, 0.25, 0], ["Zn", "2c", 0.25, 0.25, 0.6336], ["Ga", "2b", 0.75, 0.25, 0.5], ["Ga", "2c", 0.25, 0.25, 0.8685]], "relaxed_in": "r²SCAN", "starting_structure": "a calculated one from the Alexandria database"}, "values": {"filled_shells": {"La 5d": {"electrons_per_atom": 2.4, "centre_eV": -2.27, "lower_mark_eV": -7.0, "upper_mark_eV": -0.4}, "La 4f": {"electrons_per_atom": 0.2, "centre_eV": -1.57, "lower_mark_eV": -5.1, "upper_mark_eV": -0.2}, "Zn 3d": {"electrons_per_atom": 9.9, "centre_eV": -7.53, "lower_mark_eV": -7.9, "upper_mark_eV": -7.2}, "Ga 4s": {"electrons_per_atom": 1.3, "centre_eV": -6.43, "lower_mark_eV": -9.1, "upper_mark_eV": -2.5}, "Ga 4p": {"electrons_per_atom": 2.7, "centre_eV": -2.64, "lower_mark_eV": -7.0, "upper_mark_eV": -0.7}}, "states_at_the_fermi_level_per_eV_per_atom": 0.29, "mean_states_per_eV_per_atom_in_ranges_from_the_fermi_level": {"−1.5 to 0 eV": 0.5, "−0.3 to 0 eV": 0.32, "0 to 0.3 eV": 0.28, "0 to 1.5 eV": 0.3}, "shares_at_the_fermi_level_percent": {"Ga 4p": 42, "La 5d": 36, "La 4f": 6, "Ga 4s": 4, "Zn 3d": 2, "the rest": 10}, "states_at_the_fermi_level_per_eV_per_atom_of_its_element": {"La 5d": 0.51, "La 4f": 0.084, "Zn 3d": 0.013, "Ga 4s": 0.032, "Ga 4p": 0.3}}, "ground_state": {"method": "r²SCAN", "program": "our DFT code", "energy_above_hull_meV_per_atom": 17, "magnetic_order": "none"}, "notes_on_the_results": {"notes": ["Within 1.5 eV of the Fermi level the density of states, per eV and atom and averaged over about 0.1 eV, is highest (0.73) at −1.30 eV. It stays above half of that from −1.98 to −0.43 eV, which reaches beyond those 1.5 eV. Within 1.5 eV of the Fermi level it is lowest (0.12) at +0.80 eV.", "The remaining notes are on the crystal's structure and ground state.", "The crystal lies 17 meV per atom above another structure of this formula, one from Alexandria in space group I4/mmm."]}, "run_times": {"this_property": ["Our DFT code, r²SCAN single point with density of states (10 atoms, 256 k-points, 1,575-point k-mesh for the density of states): 28 s on 16 vCPUs (Intel Xeon)."]}}